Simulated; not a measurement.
{"formula": "CaCuSi2", "space_group": "P2_1/m", "property": "orbital make-up of the electronic states", "method": {"name": "r²SCAN, with Löwdin's projections of the states", "program": "our DFT code", "known_error": "In our tests on 61 crystals, our DFT code and VASP agreed within 0.05 eV on a centre and 1 point on a share nine times in ten, but another choice of orbitals often changes a share by 10 to 60% of itself, and typically moves a centre by 0.1 eV, or by 0.3 for an early metal's d and 0.7 for a metal's p."}, "notes": ["Our DFT code projects the states on free atoms' orbitals, made orthogonal by Löwdin's method, and our own script averages over energy, so counts and shares are approximate.", "A shell's centre is the mean energy of the middle 80% of its filled states, over all its element's atoms, and its marks are the means around their 10% and 90% points. Its count includes its share of the bonds, so a formally empty shell has one too.", "Energies are from the Fermi level, and states are counted down to −12 eV, or −17 for Si 3p. A shell may have gaps between its marks, so its centre is a mean and needn't be a level. Weight in a distant band can pull a mark far out, and the centre too.", "Densities of states are of both spins, and are converged to about 5%, except beside narrow peaks and in dips. Those at the Fermi level are averaged over about 0.1 eV, so beside a steep edge they take in its tail.", "The rest of the states lies in shells that aren't named, such as most elements' outer s, or in no orbital, as between the atoms. Most metals' empty p shells aren't projected on, so their neighbours' counts and shares take in part of that weight.", "The empty d shell of Ca is projected on for the shares, and not for the counts.", "The d shell of Ca is wide enough to take in part of the neighbours' states, so its weight at the Fermi level can be too high."], "values": {"filled_shells": {"Cu 3d": {"electrons_per_atom": 9.7, "centre_eV": -3.85, "lower_mark_eV": -4.8, "upper_mark_eV": -2.6}, "Si 3p": {"electrons_per_atom": 3.4, "centre_eV": -3.4, "lower_mark_eV": -7.5, "upper_mark_eV": -0.9}}, "states_at_the_fermi_level_per_eV_per_atom": 0.18, "mean_states_per_eV_per_atom_in_ranges_from_the_fermi_level": {"−1.5 to 0 eV": 0.36, "−0.3 to 0 eV": 0.23, "0 to 0.3 eV": 0.19, "0 to 1.5 eV": 0.22}, "shares_at_the_fermi_level_percent": {"Si 3p": 54, "Ca 3d": 26, "Cu 3d": 9, "the rest": 11}, "states_at_the_fermi_level_per_eV_per_atom_of_its_element": {"Ca 3d": 0.19, "Cu 3d": 0.066, "Si 3p": 0.2}}, "structure": {"cell": {"a": 4.199, "b": 3.847, "c": 8.911, "beta": 101.64}, "sites": [["Ca", "2e", 0.0908, 0.25, 0.208], ["Cu", "2e", 0.3684, 0.25, 0.6543], ["Si", "2e", 0.462, 0.25, 0.9234], ["Si", "2e", 0.8023, 0.25, 0.509]], "relaxed_in": "r²SCAN", "starting_structure": "a calculated one from the Alexandria database"}, "ground_state": {"method": "r²SCAN", "program": "our DFT code", "energy_above_hull_meV_per_atom": 34, "magnetic_order": "none"}, "notes_on_the_results": {"notes": ["Within 1.5 eV of the Fermi level the density of states, per eV and atom and averaged over about 0.1 eV, is highest (0.55) at the lower end of that range. Within 1.5 eV of the Fermi level it is lowest (0.18) at +0.05 eV."]}, "run_times": {"this_property": ["Our DFT code, r²SCAN single point with density of states, 2 runs (8 atoms, 324 k-points, 2,176-point k-mesh for the density of states): 20 to 21 s each on 16 vCPUs (AMD EPYC).", "Of these, the runs added for the analysis of the shells (methods run: r²SCAN) used 5.6 vCPU-minutes.", "Of these, the runs added for the analysis of the Fermi level (methods run: r²SCAN) used 5.3 vCPU-minutes.", "A calculation may also rest on runs that weren't added for it."]}}